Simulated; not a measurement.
{"formula": "Y3Ni2B2N3", "space_group": "I4/mmm", "property": "optical response and colour of a metal", "method": {"name": "r²SCAN", "program": "dft", "known_error": "In our tests on 21 metals, its reflectance near 633 nm missed the measured one by 4 percentage points in the median, but by 19 to 28 in copper, TiN and AuAl₂, and in an earlier test by 38 in VN."}, "notes": ["The spectrum is that of independent particles, without local fields or spin–orbit coupling. The free electrons' damping isn't calculated, but taken as 0.1 eV. The transitions between bands are smeared by 0.1 eV, and their lifetimes, which would smooth peaks and dips, are left out.", "A reflectance is a flat surface's at normal incidence, and the colour is that of its mirror reflection in daylight. They and ε are means over polarisations. The film is free-standing and has that mean ε, and the sunlight is AM1.5G. The sphere is far smaller than the wavelength, and a value for a range is a mean over photon energy. The dip is the lowest clear local minimum from 390 to 750 nm, and its place is only rough.", "The lowest plasmon is taken as the first energy at which ε₁ rises through zero with an ε₂ under 2, or under 5 if that zero is sharp. The strongest peak of energy loss can lie far higher. Over 8 eV ε₁ often grazes zero, so the plasmon can be many eV wide, and another zero could have counted. Its energy hasn't been tested against measurement."], "values": {"unscreened_plasma_energy_of_free_electrons_eV": 3.61, "least_unscreened_plasma_energy_over_polarisations_eV": 2.39, "polarisation_of_plasmon_and_onset": "across c", "lowest_plasmon_eV": 14.27, "interband_onset_eV": null, "reflectance_percent": {"450 nm": 28, "550 nm": 30, "633 nm": 30, "650 nm": 31}, "permittivity_at_633_nm": {"ε1": 4.9, "ε2": 5.6}, "dip_in_reflectance": {"wavelength_nm": 470, "reflectance_percent": 28}, "interband_ε2": {"0.5 eV": 24, "0.75 eV": 15, "1 eV": 10, "1.25 eV": 7.4, "1.5 eV": 5.2, "2 eV": 5.6, "3 eV": 7.8, "5 eV": 4.7}, "colour_CIELAB": {"L*": 61, "a*": 0, "b*": 2, "C*": 2}, "sunlight_absorbed_by_an_opaque_piece_percent": 60, "daylight_through_a_10_nm_film_percent": 51, "width_of_hyperbolic_range_eV": 0.0, "absorption_of_a_small_sphere_in_water_um2_per_um3": {"400 to 700 nm": 16, "700 to 1350 nm": 14}, "mean_interband_ε2_from_800_to_2500_nm": 11}, "structure": {"cell": {"a": 3.461, "c": 20.078}, "sites": [["Y", "2a", 0, 0, 0], ["Y", "4e", 0, 0, 0.3764], ["Ni", "4d", 0, 0.5, 0.25], ["B", "4e", 0, 0, 0.1895], ["N", "2b", 0, 0, 0.5], ["N", "4e", 0, 0, 0.1167]], "relaxed_in": "r²SCAN", "starting_structure": "a calculated one from the Alexandria database"}, "ground_state": {"method": "r²SCAN", "program": "dft", "energy_above_hull_meV_per_atom": 0, "magnetic_order": "none"}, "notes_on_the_results": {"notes": ["The free electrons' plasma energy is 3.61 eV (4.1 across c and 2.4 along c). The plasmon is given for light polarised across c, where the crystal conducts best. That polarisation's ε₁ first rises through zero at 1.58 eV, but with an ε₂ of 5.9 that is too damped to count as a plasmon. The lowest zero that is sharp, or has little loss, is the plasmon at 14.27 eV.", "Up to 8 eV, the mean ε₂ of the transitions between bands has a local peak of 8.4 at 3.6 eV. For light polarised across c, the ε₂ of the transitions between bands is already over 1 at 0.3 eV, the lowest energy that is looked at, so no onset is given. A clear window, in which it stays under 1 just above the plasmon, is looked for only where the plasmon lies under 5 eV.", "At 633 nm, depending on the polarisation, it reflects 29% across c and 33% along c, a contrast of 4 points.", "Between 0.5 and 5 eV, a small sphere of it in water absorbs with its most prominent peak at 4.41 eV, where its cross-section for each volume is 43 μm² per μm³ and ε is −0.38 + 5.1i for the polarisation that absorbs most. The sphere's plasmon needs ε₁ near −3.5 and a small ε₂.", "From 3.72 eV to 4.46 eV, ε₁ is negative for one polarisation and positive for another, and that is the widest of several such stretches. But to count as hyperbolic it has to be larger in size than ε₂ in both, and no such range is 0.05 eV wide. Within that stretch it comes nearest at 3.92 eV, where ε is 3.3 + 5.4i across c and −1.8 + 8.8i along c."]}, "run_times": {"this_property": ["r²SCAN single point with independent-particle optics (10 atoms, 675 k-points, 112 bands, k·p interpolation between the k-points): 89 s on 4 vCPUs (AMD EPYC)."]}}